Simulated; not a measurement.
{"formula": "CaAg2TiS4", "space_group": "I-42m", "property": "electronic permittivity and Born charges", "method": {"name": "HSE06 perturbation theory, with the ions held, on the structure from r²SCAN", "program": "dft", "known_error": "In our tests of HSE06 on 19 crystals without moments, the electronic permittivity was typically 2% from the measured one, and at worst 35% too low."}, "notes": ["The indices and the reflectance, at normal incidence, hold well below the gap and above the vibrations, and the polarisability is by Clausius and Mossotti's relation. A single permittivity is a mean over directions, and the single index and the reflectance follow from the mean electronic permittivity. The principal indices are listed lowest first, and the birefringence is their spread.", "Tensors have x along a and y in the plane of a and b, and a Born tensor is that of the atom at its site's listed position, with a row for each direction of the field.", "The structure's stability wasn't tested in HSE06.", "The remaining notes are on the crystal's structure and ground state.", "r²SCAN puts Cu's and Ag's filled d levels too high, so such a compound's gap is typically 0.6 to 1.1 eV too narrow, and can close."], "values": {"electronic_permittivity": 5.73, "refractive_index": 2.39, "principal_refractive_indices": [2.369, 2.369, 2.445], "birefringence": 0.077, "reflectance_below_the_gap": 0.169, "electronic_polarisability_Å3_per_formula_unit": 28.4, "electronic_permittivity_tensor": [[5.61, 0, 0], [0, 5.61, 0], [0, 0, 5.98]], "born_charges_e": [{"site": "Ag", "mean": 1.01, "tensor": [[0.99, 0.09, 0], [-0.09, 0.99, 0], [0, 0, 1.03]]}, {"site": "Ca", "mean": 2.54, "tensor": [[2.88, 0, 0], [0, 2.88, 0], [0, 0, 1.88]]}, {"site": "Ti", "mean": 3.6, "tensor": [[3.37, 0, 0], [0, 3.37, 0], [0, 0, 4.07]]}, {"site": "S", "mean": -2.04, "tensor": [[-2.06, -0.93, 0.64], [-0.93, -2.06, 0.64], [0.94, 0.94, -2.0]]}]}, "structure": {"cell": {"a": 6.052, "c": 10.598}, "sites": [["Ag", "4d", 0, 0.5, 0.25], ["Ca", "2a", 0, 0, 0], ["Ti", "2b", 0, 0, 0.5], ["S", "8i", 0.218, 0.218, 0.3775]], "relaxed_in": "r²SCAN", "starting_structure": "a calculated one from the Alexandria database"}, "ground_state": {"method": "r²SCAN", "program": "dft", "energy_above_hull_meV_per_atom": 69, "magnetic_order": "none"}, "run_times": {"this_property": ["HSE06 single point (8 atoms, 3×3×3 k-mesh): 9 s on 16 vCPUs (Intel Xeon).", "HSE06 DFPT permittivity and Born charges with their ground state (8 atoms, 3×3×3 k-mesh, further k-points of its own for the field's response): 44 s on 16 vCPUs (Intel Xeon).", "Together these used 14 vCPU-minutes."]}}